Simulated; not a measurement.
{"formula": "Rb3Ba2NpSe6", "space_group": "C2/m", "property": "refractive index and optical absorption", "method": {"name": "r²SCAN+rVV10 by independent particles, moved to HSE06's gap, without excitons, local fields, phonons or spin–orbit coupling", "program": "dft", "known_error": "We have no test on magnets, and in our tests on 54 other crystals with direct gaps over 1.2 eV, it missed the refractive index measured below the gap by 3% on average."}, "notes": ["In a magnet one shift for all transitions is crude, and those within an ion's own shell, which colour many such crystals, are missing. Its magnetic order, with its orbitals, has less symmetry than the given structure, and so adds to any difference between polarisations. Domains, or warmth, would average that part out. With Np, spin–orbit coupling could lower the edge by anything from almost nothing to about 1.2 eV, and no value from this spectrum is corrected for that. If p, d or f levels of Np form a band edge, spin–orbit coupling mixes them, which can brighten a weak or forbidden transition, though not one that parity forbids, and can shrink the spread between polarisations. r²SCAN+rVV10 misplaces the f levels of Np, so the transitions from or to them are unreliable.", "Spin–orbit coupling, which is left out, splits a partly filled f shell, and may change the gap and this spectrum markedly.", "The onsets share the error of HSE06's gap. We have no test on such magnets, and in our tests on four magnetic dioxides of actinides HSE06 missed the measured gap by 0.3 eV on average.", "The remaining notes are on the crystal's structure and ground state.", "A partly filled 5f shell has several states in r²SCAN, and a calculation can end in one that is up to 0.1 eV per atom above the lowest, with another gap and another ranking of the magnetic orders.", "The ground state's moments on neptunium are the spins alone, without the orbital moments that spin–orbit coupling brings. The real moments on neptunium, and their order, may be quite different, or they may vanish.", "r²SCAN puts the filled 5f levels of neptunium too high and the empty ones too low, so the real gap may be much wider than r²SCAN's.", "r²SCAN+rVV10 can choose the wrong magnetic order, or give one to a crystal that really has none."], "caution": "The crystal's structure or ground state is in some doubt; see the notes after the results.", "structure": {"cell": {"a": 7.907, "b": 13.716, "c": 8.228, "beta": 109.01}, "sites": [["Rb", "2a", 0, 0, 0], ["Rb", "4g", 0, 0.326, 0], ["Ba", "4h", 0, 0.1662, 0.5], ["Np", "2d", 0, 0.5, 0.5], ["Se", "4i", 0.2827, 0, 0.7065], ["Se", "8j", 0.214, 0.3541, 0.7059]], "relaxed_in": "r²SCAN+rVV10", "starting_structure": "a calculated one from the Alexandria database"}, "values": {"refractive_index_at_long_wavelengths": 2.33, "electronic_permittivity": 5.44, "refractive_index_at_589_nm": 2.23, "refractive_index_at_589_nm_by_polarisation": {"at 13° from a": 2.11, "at 45° from c": 2.26, "at 32° from b": 2.32}, "birefringence_at_long_wavelengths": 0.123, "birefringence_at_589_nm": 0.211, "abbe_number": null, "onset_of_direct_absorption_at_1_per_μm_eV": 1.33, "onset_above_band_gap_eV": 0.2, "onset_of_direct_absorption_at_10_per_μm_eV": 1.87, "direct_absorption_at_589_nm_per_μm": 6.9, "efficiency_of_an_ideal_solar_cell_0.5_μm_thick_by_direct_absorption_percent": 27.9}, "ground_state": {"method": "r²SCAN+rVV10", "program": "dft", "energy_above_hull_meV_per_atom": 31, "magnetic_order": "antiferromagnetic"}, "notes_on_the_results": {"notes": ["Every transition is moved up by 0.43 eV, which makes the least direct gap 1.17 eV, as in HSE06. The band gap in HSE06 is 1.13 eV, and without phonons nothing is absorbed between the two.", "The transition across r²SCAN+rVV10's least direct gap is forbidden or nearly so: its Kane energy 2|p|²/m is under 0.01 eV. The first transition at that point whose mean Kane energy is 1 eV or more lies 2.81 eV higher.", "Some polarisation reaches 1 per μm at 1.24 eV, and at 1.39 eV all of them do, a spread of 0.15 eV. The first polarisation lies at 42° from a and the last at 45° from b, 55° apart.", "Up to 8 eV, the mean ε₂, smoothed by 0.1 eV, has peaks of 2.3 at 1.9 eV, 4.1 at 3.1 eV, 3.5 at 3.7 eV and 4.3 at 5.3 eV.", "Light of 589 nm lies above the direct gap, so the index there is the real part of a complex one, which we haven't tested and which can change fast with the wavelength. The mean index doesn't rise from 656 nm to 486, where it is 2.52 and 2.48, so it has no Abbe number.", "Sunlight (AM1.5G) offers 43.5 mA/cm² above the band gap of 1.13 eV, of which a film 500 nm thick on a mirror, with no reflection at its front, absorbs 36.5. With only the radiative loss of a perfect absorber with that gap, a film's efficiency would be 27.9%.", "The remaining notes are on the crystal's structure and ground state.", "In its magnetic order, a distortion strains the crystal by up to 0.4% and shifts atoms by up to 0.01 Å, which is averaged out in the structure that is given."]}, "run_times": {"this_property": ["HSE06 single point with band energies, 2 runs (24 atoms, 12 k-points, bands at 7 k-points, spin-polarised): 66 to 67 min each on 32 vCPUs (Intel Xeon).", "PBEsol+U single point, 8 runs (24 atoms, 4 k-points, spin-polarised): 50 s to 2.7 min each on 4 vCPUs (Intel Xeon), summing to 11 min.", "PBEsol+U search for the lowest filling of the orbitals (24 atoms, 4 k-points, spin-polarised, light settings): 1.9 min on 4 vCPUs (Intel Xeon).", "r²SCAN+rVV10 single point with independent-particle optics, 2 runs (24 atoms, 48 k-points, spin-polarised): 8.0 min (1 k-point for the optics, 84 empty bands) and 2.1 h (187 empty bands, k·p interpolation between the k-points) on 16 vCPUs (Intel Xeon).", "Together these used 108 vCPU-hours."]}}